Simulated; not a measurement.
{"material": "amorphous As₁₅Si₉Te₅₆S₂₀", "family": "selector and phase-change alloys", "design": {"base": "Te", "second": "Si", "second_percent": 9, "third": "As", "third_percent": 15, "fourth": "S", "fourth_percent": 20}, "nominal_atomic_percent": {"As": 15.0, "S": 20.0, "Si": 9.0, "Te": 56.0}, "method": "A learned potential (a NEP) cooled 6 melts of about 100 atoms (starting temperature 1200 K) at 0.7 K/ps, under 0.3 GPa, and another, PET-MAD, annealed them. r²SCAN+rVV10 then relaxed each glass's atoms and volume at 0 K. The melts were cooled under a load, which was chosen to bring six trial glasses near their measured densities. So fast a quench leaves more disorder than a real glass has, and the composition may really crystallise or unmix. The cells were relaxed in r²SCAN+rVV10 at one k-point, without spin, first by VASP and then more tightly by our DFT code, which moved a cell's atoms by up to 1.47 Å. The density, the neighbours, the spectrum and HSE06's levels are our DFT code's, of the cells as it left them. The moduli, the formation energy and any dielectric constant are VASP's, of the cells as VASP had left them. A cell counts as relaxed if no force is over 0.15 eV/Å. A learned potential proposes how the ions follow a strain or a field, and directions in which it slides are pinned. That can leave one cell's modulus a fifth too high. The moduli are Voigt's averages, an upper bound. Neighbours are counted within 0.4 Å of the sum of their covalent radii but not across four-membered rings, and their means are over the atoms. The mean bond length averages each kind of bond's median. The formation energy is from the elements' crystals and molecules, whose runs had their own cutoff and k-meshes, with no correction. The electrons' responses are plain r²SCAN's. The spectrum is our DFT code's, of independent electrons on a 2×2×2 mesh, with the empty bands raised by HSE06's shift. Tauc's line is fitted where α is 100,000 to 400,000 per cm. The index is at 1550 nm, from that spectrum alone. The index leaves out the defects' absorption, below the Tauc gap or under 0.25 eV in r²SCAN. From that cut up to the foot of the range of Tauc's fit, or to 0.2 eV above the cut if that is higher, ε₂ is capped by a curve of Tauc's form, (1 − cut/E)², which is scaled to meet the spectrum there, so that ε₂ falls to zero with no step. That shape is a choice. The index's standard error holds the cut and the cap still. A nearly gapless cell's index can be a fifth from the others'. In plain r²SCAN the mean gap of the cells is 0.68 eV at Γ, but 0.55 eV on the spectrum's mesh, so a gap at Γ can overstate a cell's band gap.", "check_against_measurements": {"summary": "Against measurements on chalcogenide films and glasses, this method's mean error, and its root-mean-square error in a change, were: density 3% low and 4% (32 cases, and 1 with no value); Young's modulus 14% low and 20% (32 cases); index 7% high and 11% (18 cases); dielectric constant κ 4% high and 24% (8 cases, and 2 with no value); Tauc gap 22% low and 29% (27 cases). Over amorphous materials of all sorts, they were 1% high and 2% for 50 bond lengths, and 1% high and 13% for 53 coordination numbers. Between like materials the Tauc gap did no better than predicting no change. There were too few cases to judge dielectric constant κ. No formation energy or thermal conductivity was compared. The check didn't have the cap on the spectrum, or our DFT code's relaxation, spectra and levels, so the errors with those are untested.", "properties": {"density": {"bar": "met", "least_change_taken_as_resolved": "10%"}, "Young's modulus": {"bar": "missed, with an error in a change of 20%, against a bar of 13% and 44% for predicting no change", "least_change_taken_as_resolved": "22%"}, "refractive index": {"bar": "missed, with an error in a change of 11%, against a bar of 3.5% and 22% for predicting no change", "least_change_taken_as_resolved": "13%"}, "mean bond length": {"bar": "missed, with an error in a change of 2.7% among films, against a bar of 2% and 22% for predicting no change", "least_change_taken_as_resolved": "4%"}, "mean coordination number": {"bar": "missed, with an error in a change of 13% (15% among films), against a bar of 10% and 69% for predicting no change", "least_change_taken_as_resolved": "17%"}}, "failed": {"Tauc gap, between like materials": "an error in a change of 29%, against a bar of 9% and 24% for predicting no change"}}, "density_g_per_cm3": {"mean": 4.623, "standard_error": 0.03, "cells": 6}, "youngs_modulus_gpa": null, "refractive_index": {"mean": 3.533, "standard_error": 0.089, "cells": 6}, "tauc_gap_ev": {"mean": 0.901, "standard_error": 0.031, "cells": 6}, "mean_coordination": {"mean": 2.423, "standard_error": 0.023, "cells": 6}, "mean_bond_length_angstrom": {"mean": 2.541, "standard_error": 0.008, "cells": 6}, "formation_energy_ev_per_atom": {"mean": -0.071, "standard_error": 0.002, "cells": 6}, "reuss_lower_bound_on_youngs_modulus_gpa": null, "neighbours": {"As": {"As": {"number": 0.444, "median_distance_angstrom": 2.498}, "S": {"number": 0.622, "median_distance_angstrom": 2.291}, "Si": {"number": 0.022, "median_distance_angstrom": 2.428}, "Te": {"number": 1.922, "median_distance_angstrom": 2.646}}, "S": {"As": {"number": 0.467, "median_distance_angstrom": 2.291}, "Si": {"number": 1.508, "median_distance_angstrom": 2.142}, "Te": {"number": 0.025, "median_distance_angstrom": 2.575}}, "Si": {"As": {"number": 0.037, "median_distance_angstrom": 2.428}, "S": {"number": 3.352, "median_distance_angstrom": 2.142}, "Te": {"number": 0.611, "median_distance_angstrom": 2.524}}, "Te": {"As": {"number": 0.515, "median_distance_angstrom": 2.646}, "Si": {"number": 0.098, "median_distance_angstrom": 2.524}, "Te": {"number": 1.542, "median_distance_angstrom": 2.81}}}, "spectrum": {"note": "Near and below the gap it includes the defect states that so fast a quench leaves. There one cell's transition can dominate, and so coarse a mesh can exaggerate it.", "photon_energy_ev": [0.4, 0.9, 1.4, 1.9, 2.4, 2.9, 3.4, 3.9], "epsilon_2": [0.0, 1.001, 4.196, 9.769, 12.282, 12.156, 10.97, 9.33]}, "each_cells_hse06_gap_between_levels_at_gamma_ev": [1.025, 1.09, 1.054, 0.891, 0.68, 1.137], "hse06_shift_of_the_spectrum_ev": 0.36, "each_cells_refractive_index": [3.458, 3.243, 3.405, 3.677, 3.856, 3.526], "notes_on_the_results": {"why_null": "Values of youngs_modulus_gpa and reuss_lower_bound_on_youngs_modulus_gpa that aren't known to be sound are left out.", "remarks": ["Cell 2 gave no response to a field. As VASP had left it, its Born charges missed their sum rule by over 0.1 e an atom, as a stalled run's can, and it is left out.", "Cell 3 gave no response to a field. As VASP had left it, its gap in r²SCAN is under 0.25 eV, which is too narrow for a finite field.", "Cell 4 gave no response to a field. The electrons didn't reach self-consistency.", "HSE06's highest filled and lowest empty levels at Γ may be a defect's.", "HSE06's shift is how much further apart it puts the six levels on each side of the gap, on average, than r²SCAN does.", "Tauc's line is fitted to the cells' mean r²SCAN spectrum of independent electrons, raised by HSE06's shift, where α is 100,000 to 400,000 cm⁻¹.", "The cells that have a spectrum have a mean density of 4.623 g/cm³.", "The index depends on the place and the shape of its cut. With a linear ramp from 0.2 eV below the cut to 0.2 eV above it, in place of the cap, it would be 3.596."]}, "run_times": ["melt and quench on a learned NEP in LAMMPS, and an anneal on PET-MAD-S 1.6, 6 runs (98 to 102 atoms): 659 to 704 s each on 4 vCPUs (Intel Xeon).", "r²SCAN+rVV10 relaxation in our DFT code, 6 runs (98 to 102 atoms): 81 to 413 s each on 8 vCPUs (AMD EPYC).", "r²SCAN optical spectrum and HSE06 levels in our DFT code, 6 runs (98 to 102 atoms): 97 to 169 s each on 16 vCPUs (AMD EPYC, Intel Xeon)."]}